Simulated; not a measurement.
{"formula": "CeHo3S6", "space_group": "P2_1/m", "property": "lattice thermal conductivity", "of": {"temperature_K": 600}, "method": {"name": "the phonons' Boltzmann equation with three-phonon, four-phonon and isotope scattering but none by spins, and wave-like tunnelling between branches, on forces from r²SCAN", "program": "Our DFT code, phono3py 4.13 and FourPhonon 1.3, with our own scripts for the force constants", "known_error": "In our test of r²SCAN near 300 K on 44 crystals that are bonded in three dimensions, it lay typically 13% above single crystals' measured values and 50% above polycrystals', and one in ten was off by a factor of 2. None of those was a metal or a magnet, or held hydrogen."}, "notes": ["The crystal is taken as perfectly ordered, and any mixing of its elements on one kind of site, as in a solid solution, would usually lower the conductivity, and greatly if their masses differ widely.", "The conductivity is a mean over directions, for the perfect lattice as it is at 0 K, whether or not that survives to this temperature.", "The force constants were fitted to the forces in 36 randomly displaced supercells, with Born charges found by perturbation theory in our DFT code with PBEsol+U, on the crystal as relaxed in that, with a U of 4 eV on Ce.", "The forces are those of the ferromagnetic state that was calculated, at 0 K. Heat that the spins carry is left out, and so is their scattering of phonons. That scattering would lower the lattice's part, above all where the spins are disordered. In our test at 300 K, MnF₂, MnO and MnTe, and NiO and Fe₂O₃ with a U, came out at 0.7 to 1.4 times their measured conductivities, but Cr₂O₃ at 3.4 times.", "The strongest bonds set the cubic forces' share, which says little of a loosely held atom.", "The carriers' medians are weighted by the heat that each mode carries, and that of the free path needn't be the product of the other two. These medians follow whichever modes still carry the heat, so more scattering can raise them.", "Branches are counted from the lowest at each wavevector.", "The phonons' mesh has 325 wavevectors, and a listed mode's share of the heat is that of all its equivalent wavevectors together. The modes nearest Γ also stand for the longer waves that the mesh misses, so their shares, and those of the lowest frequencies, depend on the mesh.", "Tunnelling between branches is in the conductivity, and is left out of the shares of the heat and of the medians.", "The 4f levels of Ho, which scatter phonons and hold heat in a real crystal, are left out.", "An element's sites are numbered in the order in which the structure lists them.", "The heat capacity and the diffusivity too are the vibrations' alone.", "Wavevectors q are in the reciprocal axes of the conventional cell.", "Our tests of these vibrations against measurement had no crystal with a partly filled 4f shell in the core.", "The remaining notes are on the crystal's structure and ground state.", "Ho is calculated as trivalent, with its 4f electrons held in the core, so their moment and levels are left out. Its PAW file is pslibrary's, regenerated with an added f projector that was set by agreement with VASP.", "r²SCAN leaves the 4f electron of trivalent Ce at the Fermi level, which can make an insulator a metal. A partly filled 4f shell has several states in r²SCAN, and a calculation can end in one that is up to 0.1 eV per atom above the lowest.", "Beside the open 4f shell of trivalent Ce, Eu or Yb, the gap in r²SCAN usually opens at the 4f levels, and was 4 to 8 times too narrow in our tests on five oxides.", "r²SCAN can choose the wrong magnetic order, or give one to a crystal that really has none."], "caution": "Some of these results are doubtful; see the notes after them.", "structure": {"cell": {"a": 11.041, "b": 3.98, "c": 11.305, "beta": 108.8}, "sites": [["Ce", "2e", 0.0494, 0.25, 0.1944], ["Ho", "2e", 0.1611, 0.25, 0.587], ["Ho", "2e", 0.4422, 0.25, 0.3331], ["Ho", "2e", 0.6792, 0.25, 0.0015], ["S", "2e", 0.1192, 0.25, 0.9631], ["S", "2e", 0.394, 0.25, 0.558], ["S", "2e", 0.478, 0.25, 0.1115], ["S", "2e", 0.7329, 0.25, 0.7714], ["S", "2e", 0.8033, 0.25, 0.2511], ["S", "2e", 0.9178, 0.25, 0.5928]], "relaxed_in": "r²SCAN", "starting_structure": "a calculated one from the Materials Project"}, "values": {"conductivity_W_per_m_K": 1.7, "conductivity_by_axis_W_per_m_K": {"a": 1.3, "b": 2.1, "c": 1.7}, "isotopically_pure_conductivity_W_per_m_K": 1.7, "conductivity_in_100_nm_grains_W_per_m_K": 1.4, "conductivity_by_axis_within_one_100_nm_grain_W_per_m_K": {"a": 1.1, "b": 1.8, "c": 1.3}, "frequency_below_which_heat_is_carried_in_100_nm_grains_cm-1": {"50%": 52, "90%": 109}, "percent_of_heat_by_the_lowest_three_branches_in_100_nm_grains": 52, "lattice_thermal_diffusivity_mm2_per_s": 1.0, "isochoric_heat_capacity_MJ_per_m3_K": 1.73, "heat_carriers": {"median_free_path_nm": 19, "median_speed_km_per_s": 2.2, "median_lifetime_ps": 8.5, "percent_of_heat_capacity_that_carries_half_the_heat": 0.84}, "frequency_below_which_heat_is_carried_cm-1": {"50%": 42, "90%": 101}, "percent_of_heat_by_frequency_cm-1": {"0 to 20": 9, "20 to 40": 37, "40 to 60": 22, "60 to 80": 11, "80 to 100": 10, "100 to 120": 4, "120 to 140": 3, "over 140": 4}, "percent_of_heat_by_branch": {"1": 18, "2": 21, "3": 22, "4": 4, "5": 3, "6": 3, "7 to 60": 29}, "modes_that_carry_the_most_heat": [{"branch": 3, "at": "q = (0, 0, 1/5)", "equivalent_wavevectors": 2, "frequency_cm-1": 30, "speed_km_per_s": 4.8, "lifetime_ps": 28, "percent_of_heat": 4.2}, {"branch": 3, "at": "q = (0, 1/13, 0)", "equivalent_wavevectors": 2, "frequency_cm-1": 30, "speed_km_per_s": 4.6, "lifetime_ps": 24, "percent_of_heat": 3.6}, {"branch": 3, "at": "q = (1/5, 0, 0)", "equivalent_wavevectors": 2, "frequency_cm-1": 29, "speed_km_per_s": 4.4, "lifetime_ps": 21, "percent_of_heat": 2.6}, {"branch": 3, "at": "q = (0, 1/13, 1/5)", "equivalent_wavevectors": 4, "frequency_cm-1": 42, "speed_km_per_s": 4.3, "lifetime_ps": 12, "percent_of_heat": 2.5}, {"branch": 3, "at": "q = (1/5, 1/13, −1/5)", "equivalent_wavevectors": 4, "frequency_cm-1": 43, "speed_km_per_s": 4.1, "lifetime_ps": 9.7, "percent_of_heat": 1.9}, {"branch": 1, "at": "q = (0, 0, 1/5)", "equivalent_wavevectors": 2, "frequency_cm-1": 15, "speed_km_per_s": 2.5, "lifetime_ps": 49, "percent_of_heat": 1.9}, {"branch": 2, "at": "q = (0, 1/13, 1/5)", "equivalent_wavevectors": 4, "frequency_cm-1": 24, "speed_km_per_s": 2.6, "lifetime_ps": 24, "percent_of_heat": 1.9}, {"branch": 3, "at": "q = (1/5, 1/13, 0)", "equivalent_wavevectors": 4, "frequency_cm-1": 38, "speed_km_per_s": 4.0, "lifetime_ps": 10, "percent_of_heat": 1.8}], "heat_capacity_weighted_anharmonic_linewidth_percent_of_frequency": 3.9, "cubic_forces_at_classical_thermal_displacements_percent_of_harmonic": 24, "four_phonon_percent_of_heat_carrying_phonons_scattering": 8, "tunnelling_percent_of_conductivity": 15}, "ground_state": {"method": "r²SCAN", "program": "our DFT code", "energy_above_hull_meV_per_atom": 0, "magnetic_order_without_the_4f_moments_of_Ho": "ferromagnetic", "kind_of_order_is_decided_in_this_method": false}, "notes_on_the_results": {"notes": ["The conductivity would be 8% higher without four-phonon scattering, and 1% lower in the relaxation-time approximation.", "Our own correction for the longest sound waves, which phono3py's mesh samples poorly, gives 13% of the conductivity.", "The grains' walls are taken to scatter every phonon. The conductivity in grains includes 0.26 W/(m K) of tunnelling, which was calculated again with the walls' scattering added to the modes' widths. The values by axis within one grain include tunnelling.", "Tunnelling isn't calculated again for the mean values without four-phonon scattering and with one isotope of each element, but is held at 0.26 W/(m K).", "By the fitted force constants, the lowest optical mode at Γ is 41 cm⁻¹, moving the atoms mostly along b, with 79% of its kinetic energy on Ho (44% on Ho1 and 21% on Ho3) and 19% on S; and the lowest mode of the waves that double the cell, at q = (1/2, 0, 0), is 27 cm⁻¹, moving the atoms mostly along b, with 57% of its kinetic energy on Ho (52% on Ho1), 22% on S and 21% on Ce. Under 40 cm⁻¹ the fit can be off by tens of cm⁻¹, and can hide a weak instability. A mode can be low because its atoms are heavy, so these shares needn't show which atom is held most loosely.", "The fitted force constants give no imaginary phonon.", "Its harmonic spectrum, by frozen waves, isn't settled, since shifts of the atoms by about 0.003 Å changed the energy or the moments by more than harmonic forces allow. So its stability isn't known, and the same may have spoilt the numbers here.", "The remaining notes are on the crystal's structure and ground state.", "The magnetic order is undecided, since the lowest states are too close to rank with confidence.", "The gap depends on the order: in r²SCAN and on the same k-points, another state, with opposed spins and no net moment, has a gap that is 0.06 eV wider."]}, "run_times": {"this_property": ["Drawing of randomly displaced supercells: 3 s on 4 vCPUs (AMD EPYC).", "Our DFT code, r²SCAN single point, 17 runs (spin-polarised): from 11 min (200 atoms, 6 k-points) to 34 min (200 atoms, 12 k-points) on 32 vCPUs (AMD EPYC), summing to 5.4 h.", "Our DFT code, r²SCAN single point, 23 runs (spin-polarised): from 5.5 min (120 atoms, 6 k-points) to 27 min (200 atoms, 2×2×2 k-mesh) on 16 vCPUs (AMD EPYC), summing to 5.6 h.", "Our DFT code, PBEsol+U single point, 3 runs (spin-polarised): from 36 s (20 atoms, 90 k-points) to 6.5 min (40 atoms, 12 k-points) on 16 vCPUs, summing to 7.9 min.", "Our DFT code, PBEsol+U single point (40 atoms, 64 k-points, spin-polarised): 11 min on 32 vCPUs (Intel Xeon).", "Our DFT code, PBEsol+U search for the lowest filling of the orbitals, with its SCF unconverged (40 atoms, 4 k-points, spin-polarised, light settings): 7.7 min on 4 vCPUs (AMD EPYC).", "Our DFT code, PBEsol+U relaxation, 2 runs (40 atoms, spin-polarised): 8.0 min (48 k-points, 2 steps) and 18 min (24 k-points, 13 steps) on 16 vCPUs (AMD EPYC).", "Our DFT code, PBEsol+U single point with band energies, 2 runs (20 atoms, 90 k-points, spin-polarised): 26 s (bands at 7 k-points) and 73 s (bands at 186 k-points) on 16 vCPUs (AMD EPYC).", "Our DFT code, PBEsol+U DFPT permittivity and Born charges with their ground state (20 atoms, 90 k-points, 432-point k-mesh for the field's response in a reduced basis, spin-polarised): 13 min on 32 vCPUs (Intel Xeon).", "phono3py and FourPhonon, phonon Boltzmann transport with three-phonon scattering and randomly sampled four-phonon processes, after a fit of force constants to given forces (20 atoms, 325 three-phonon q-points): 8.3 min on 16 vCPUs (AMD EPYC).", "Together these used 286 vCPU-hours."]}}